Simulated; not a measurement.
{"material": "amorphous SiO₂/largely crystalline HfO₂ with an oxide layer of 75% Al and 25% Ba", "family": "dipole layers between amorphous silica and largely crystalline hafnia", "design": {"dopant": "Ba", "codopant": "Al", "share": 75}, "added_cations_1e14_per_cm2": {"Al": 5.44, "Ba": 1.81}, "method": "Learned potentials made this structure. NEP89 quenched the two films, and PET-MAD relaxed them, and then, with every mass set to 25 u, melted the middle of the stack at 5000 K, held it at 3200 K for 4.5 ps, cooled it to 1400 K in 9 ps and then to 100 K, and relaxed it. r²SCAN at 500 eV (PAW, Γ point, dipole correction) then relaxed it for up to 12 steps, towards 0.12 eV/Å. Atoms tagged 0 stayed where the potentials put them, and those tagged 2 moved as one body. The undoped stacks' and crystalline oxides' values were calculated beforehand in the DFT code, with the same PAW files. A threshold shift is the vacuum step of a blank, which is the same stack with a layer of HfO₂, less this stack's.", "check_against_measurements": "This method missed its check: for six elements, differences between mean shifts were 0.32 V off, where 0.25 was allowed and predicting no change gives 0.44. That supports a large change's direction, and not its size. The other quantities are unchecked. Measured with Al alone, in other stacks: +40 mV for each 10¹⁴/cm² (Suarez-Segovia et al., IEEE Electron Device Letters), and +0.12 V for 0.56 nm of its oxide (Zheng et al., IEEE Transactions on Electron Devices, 2022). No measured shift was compared for Ba.", "limits": "There is no silicon channel, gate metal or fixed charge, and the layer was put at the interface by hand. The potentials have no explicit long-range electrostatics. PET-MAD's energies favour large dipoles more than r²SCAN's do, so it probably exaggerates differences between layers. The slab's free faces can set its gap. The melt's height is fixed by an assumed volume for each oxide, which the added thickness mostly repeats.", "note": "This is one small glass. Its step scatters from glass to glass by 0.6 to 1.2 V, depending on the layer, so only the mean of many is a prediction. A state's shares are as the DFT code divides it among the atoms, and another division would give other shares.", "zero_of_the_shifts": "The blank only adds HfO₂ to HfO₂, which should shift nothing, yet its vacuum step lies 0.26 ± 0.05 V from that of the stack with no layer, for an unknown cause. So the zero of these shifts is unsure by about that much, and those from the blank were mostly more negative than the measured ones.", "threshold_shift_of_all_cells_V": {"mean": -0.43, "standard_error": 0.08, "cells": 127, "mean_from_the_stack_with_no_layer": -0.165}, "r2SCAN": {"vacuum_step_hafnia_less_silica_eV": -2.044, "slab_gap_eV": 3.393, "highest_filled_state_shares": {"Si": 0.03, "O": 0.95, "Hf": 0.01, "Al": 0.0, "Ba": 0.01}, "lowest_empty_state_shares": {"Si": 0.0, "O": 0.39, "Hf": 0.61, "Al": 0.0, "Ba": 0.0}, "threshold_shift_V": 0.261, "largest_force_left_eV_per_angstrom": 0.074, "dopants": {"Al": {"effective_coordination_number": 3.93, "oxygen_bond_angstrom": 1.763, "share_of_its_oxygens_on_Si": 0.33, "share_of_its_oxygens_on_Hf": 0.44}, "Ba": {"effective_coordination_number": 5.53, "oxygen_bond_angstrom": 2.636, "share_of_its_oxygens_on_Si": 0.75, "share_of_its_oxygens_on_Hf": 0.25}}, "Si_O_Si_bridges": 42, "oxygens_on_one_Si": 12, "O_O_bonds": 0}, "structure_from_the_learned_potentials": {"cell_angstrom": [10.5, 10.5, 29.0], "elements": "Si Si Si O O Si O Si O O O O O Si O Si O Si O O O Si O O Si O O O O O Si Si Si O Si Si O Si O O O O Si O Si O O O O O Si Si O O O Si Si O O O Si O O Si O O O O O O O O O O Hf O Hf Hf Hf O O Hf O O O O O O Hf Hf O Hf Hf O O Hf Hf O O Hf Hf Hf O O O Hf O Hf O Hf Hf O O O O O Hf O O Hf O O O O O O O O O O Hf O O O O O Hf O O Hf O O O Hf O O O O O O O O Al Al Al Ba Ba Al Al O Al O O", "tags": "0111111110000101010111011111001000110011111001111100000000010000100101112111222211211221122121221212212121112212111211221111212112112221212222211111111111111111111", "positions_angstrom": [[6.223, 4.49, 6.69], [6.075, 4.259, 9.829], [8.466, 2.711, 10.886], [2.991, 2.893, 12.602], [4.611, 5.063, 15.868], [1.674, 5.634, 10.6], [1.12, 4.885, 9.305], [10.367, 6.941, 12.587], [8.952, 6.437, 13.128], [4.187, 0.811, 6.04], [7.568, 8.087, 6.142], [6.368, 3.982, 8.218], [7.666, 4.291, 5.943], [4.806, 5.803, 14.421], [9.73, 7.758, 7.623], [4.046, 9.474, 11.036], [4.166, 2.169, 8.234], [5.744, 1.25, 16.132], [9.373, 4.705, 7.877], [8.512, 2.235, 12.429], [2.426, 9.22, 13.834], [2.262, 7.842, 14.524], [4.89, 8.663, 6.495], [0.823, 7.055, 13.946], [6.614, 9.135, 12.208], [5.668, 5.812, 9.954], [6.775, 7.731, 11.353], [7.004, 10.213, 11.043], [3.679, 10.112, 8.334], [10.27, 10.38, 7.35], [7.457, 0.12, 9.543], [9.988, 9.17, 8.364], [6.169, 7.696, 6.951], [6.127, 0.39, 8.515], [5.89, 7.385, 10.025], [3.948, 3.984, 11.958], [9.416, 6.224, 5.593], [9.2, 7.764, 6.088], [9.859, 3.344, 10.302], [3.006, 5.091, 11.246], [3.48, 6.773, 14.288], [0.507, 5.667, 11.756], [1.342, 8.514, 10.488], [8.571, 9.499, 9.041], [10.389, 3.931, 8.89], [4.507, 8.225, 10.151], [8.166, 1.548, 9.778], [7.418, 3.919, 10.647], [2.032, 7.12, 10.156], [7.318, 9.362, 13.612], [9.216, 4.729, 6.247], [3.746, 9.859, 6.713], [6.428, 7.874, 8.574], [5.076, 3.48, 6.085], [2.205, 9.547, 6.173], [0.645, 10.102, 6.017], [0.906, 2.618, 6.348], [0.977, 9.071, 8.984], [0.717, 1.18, 5.545], [4.927, 3.478, 10.709], [3.995, 2.358, 6.614], [5.842, 6.102, 6.652], [2.51, 2.918, 6.222], [4.596, 0.791, 8.996], [4.367, 0.533, 10.568], [0.59, 2.769, 7.968], [10.373, 3.712, 5.671], [2.439, 9.495, 11.163], [10.183, 8.895, 5.322], [6.235, 6.544, 14.379], [4.967, 9.366, 12.39], [4.765, 4.752, 13.156], [9.844, 4.706, 21.856], [9.459, 2.811, 15.104], [8.159, 4.873, 17.905], [1.74, 8.001, 16.062], [1.096, 0.571, 22.149], [6.344, 8.48, 23.246], [2.84, 3.233, 23.248], [6.344, 9.954, 21.856], [8.143, 3.354, 19.698], [9.85, 2.209, 19.39], [6.344, 1.981, 21.663], [1.065, 0.779, 19.996], [1.102, 6.038, 19.976], [4.592, 1.936, 23.621], [1.094, 1.942, 23.621], [2.755, 3.498, 17.708], [6.396, 2.424, 19.462], [9.844, 3.235, 23.248], [2.846, 9.956, 21.862], [9.907, 7.515, 19.573], [6.341, 3.232, 23.248], [9.922, 6.182, 18.076], [1.094, 7.19, 23.622], [9.847, 8.484, 23.25], [4.538, 10.226, 18.14], [2.844, 1.984, 21.663], [4.525, 0.864, 19.943], [4.594, 0.57, 22.148], [4.592, 5.818, 22.141], [1.188, 9.976, 18.434], [6.347, 7.23, 21.659], [6.094, 1.235, 17.786], [8.09, 1.937, 23.619], [10.457, 7.108, 16.26], [6.459, 3.734, 17.823], [2.895, 2.32, 19.585], [8.095, 7.187, 23.615], [1.093, 5.823, 22.145], [6.524, 7.31, 19.583], [1.09, 4.384, 23.674], [9.345, 0.37, 14.818], [1.518, 1.817, 15.534], [2.776, 0.955, 17.926], [4.593, 4.378, 23.669], [1.106, 4.788, 18.145], [1.118, 3.305, 19.702], [9.85, 1.986, 21.664], [2.845, 8.482, 23.248], [3.063, 8.918, 18.441], [4.573, 3.49, 19.544], [5.977, 9.143, 18.903], [10.349, 0.981, 17.679], [8.092, 4.379, 23.67], [4.63, 6.467, 20.011], [9.846, 9.956, 21.861], [8.025, 0.809, 19.701], [8.138, 6.064, 19.937], [6.343, 4.703, 21.856], [2.748, 7.278, 19.6], [8.244, 8.599, 19.507], [4.596, 7.185, 23.615], [2.843, 7.233, 21.661], [9.855, 7.236, 21.662], [0.921, 5.31, 16.225], [8.093, 5.818, 22.144], [1.089, 8.617, 19.966], [2.841, 4.706, 21.859], [8.094, 0.568, 22.148], [4.596, 9.626, 23.673], [8.093, 9.628, 23.674], [1.096, 9.632, 23.678], [4.706, 4.922, 17.797], [8.876, 7.938, 15.278], [0.098, 8.221, 11.548], [6.315, 6.231, 17.947], [8.444, 5.533, 16.031], [4.94, 10.302, 16.166], [9.846, 3.62, 17.898], [10.363, 8.61, 17.773], [7.746, 9.899, 16.831], [7.949, 6.52, 14.621], [2.83, 2.169, 16.582], [7.63, 9.966, 18.531], [3.624, 0.756, 13.705], [0.893, 4.039, 13.953], [10.294, 1.482, 15.92], [8.385, 1.809, 14.153], [2.903, 5.969, 18.129], [8.204, 9.563, 15.191], [6.801, 1.511, 14.96], [4.443, 2.233, 15.93]]}, "structure_after_r2SCAN": {"cell_angstrom": [10.5, 10.5, 29.0], "elements": "Si Si Si O O Si O Si O O O O O Si O Si O Si O O O Si O O Si O O O O O Si Si Si O Si Si O Si O O O O Si O Si O O O O O Si Si O O O Si Si O O O Si O O Si O O O O O O O O O O Hf O Hf Hf Hf O O Hf O O O O O O Hf Hf O Hf Hf O O Hf Hf O O Hf Hf Hf O O O Hf O Hf O Hf Hf O O O O O Hf O O Hf O O O O O O O O O O Hf O O O O O Hf O O Hf O O O Hf O O O O O O O O Al Al Al Ba Ba Al Al O Al O O", "tags": "0111111110000101010111011111001000110011111001111100000000010000100101112111222211211221122121221212212121112212111211221111212112112221212222211111111111111111111", "positions_angstrom": [[6.223, 4.49, 6.69], [6.142, 4.238, 9.815], [8.524, 2.693, 10.8], [2.958, 3.016, 12.449], [4.713, 5.077, 15.627], [1.79, 5.66, 10.43], [1.105, 4.945, 9.188], [10.484, 6.92, 12.462], [9.084, 6.344, 12.95], [4.187, 0.811, 6.04], [7.568, 8.087, 6.142], [6.368, 3.982, 8.218], [7.666, 4.291, 5.943], [4.897, 5.853, 14.208], [9.73, 7.758, 7.623], [4.091, 9.424, 10.996], [4.166, 2.169, 8.234], [5.815, 1.211, 15.792], [9.373, 4.705, 7.877], [8.627, 2.18, 12.308], [2.429, 9.302, 13.742], [2.381, 7.893, 14.376], [4.89, 8.663, 6.495], [0.928, 7.091, 13.821], [6.66, 9.132, 12.124], [5.726, 5.779, 9.979], [6.854, 7.742, 11.279], [7.021, 10.264, 11.009], [3.679, 10.112, 8.334], [10.27, 10.38, 7.35], [7.471, 0.138, 9.5], [9.988, 9.17, 8.364], [6.169, 7.696, 6.951], [6.127, 0.39, 8.515], [5.926, 7.349, 10.006], [3.996, 4.018, 11.79], [9.416, 6.224, 5.593], [9.2, 7.764, 6.088], [9.94, 3.334, 10.309], [3.172, 5.078, 10.897], [3.616, 6.879, 14.076], [0.706, 5.684, 11.658], [1.398, 8.522, 10.441], [8.571, 9.499, 9.041], [10.389, 3.931, 8.89], [4.529, 8.163, 10.134], [8.202, 1.567, 9.672], [7.509, 3.931, 10.604], [2.119, 7.163, 10.051], [7.415, 9.325, 13.49], [9.216, 4.729, 6.247], [3.746, 9.859, 6.713], [6.428, 7.874, 8.574], [5.076, 3.48, 6.085], [2.205, 9.547, 6.173], [0.645, 10.102, 6.017], [0.906, 2.618, 6.348], [0.977, 9.071, 8.984], [0.717, 1.18, 5.545], [5.034, 3.379, 10.662], [3.995, 2.358, 6.614], [5.842, 6.102, 6.652], [2.51, 2.918, 6.222], [4.596, 0.791, 8.996], [4.395, 0.503, 10.565], [0.59, 2.769, 7.968], [10.373, 3.712, 5.671], [2.487, 9.494, 11.125], [10.183, 8.895, 5.322], [6.335, 6.57, 14.164], [5.019, 9.314, 12.343], [4.824, 4.823, 12.941], [10.024, 4.612, 21.494], [9.497, 2.695, 14.982], [8.331, 4.754, 17.577], [1.882, 7.982, 15.93], [1.275, 0.476, 21.787], [6.524, 8.385, 22.884], [3.02, 3.138, 22.886], [6.524, 9.859, 21.495], [8.307, 3.242, 19.334], [10.032, 2.114, 19.061], [6.524, 1.886, 21.301], [1.276, 0.665, 19.644], [1.262, 5.947, 19.632], [4.772, 1.842, 23.259], [1.274, 1.847, 23.259], [2.902, 3.409, 17.403], [6.528, 2.348, 19.124], [10.024, 3.14, 22.886], [3.025, 9.862, 21.5], [10.074, 7.417, 19.231], [6.521, 3.137, 22.886], [10.068, 6.08, 17.747], [1.274, 7.095, 23.26], [10.027, 8.389, 22.888], [4.714, 10.142, 17.793], [3.024, 1.889, 21.301], [4.702, 0.776, 19.597], [4.774, 0.475, 21.786], [4.772, 5.723, 21.78], [1.372, 9.843, 18.075], [6.527, 7.135, 21.297], [6.16, 1.225, 17.434], [8.27, 1.842, 23.257], [10.597, 7.034, 15.97], [6.591, 3.685, 17.522], [3.05, 2.211, 19.232], [8.275, 7.092, 23.253], [1.273, 5.728, 21.783], [6.703, 7.228, 19.229], [1.27, 4.289, 23.313], [9.499, 0.264, 14.561], [1.612, 1.77, 15.236], [2.946, 0.862, 17.558], [4.772, 4.283, 23.307], [1.268, 4.692, 17.818], [1.284, 3.206, 19.39], [10.03, 1.891, 21.303], [3.025, 8.387, 22.886], [3.269, 8.834, 18.154], [4.718, 3.411, 19.24], [6.155, 9.067, 18.582], [10.518, 0.87, 17.394], [8.272, 4.284, 23.309], [4.816, 6.318, 19.612], [10.026, 9.861, 21.499], [8.18, 0.708, 19.403], [8.301, 5.962, 19.594], [6.523, 4.609, 21.494], [2.919, 7.186, 19.248], [8.408, 8.5, 19.248], [4.775, 7.09, 23.253], [3.023, 7.138, 21.299], [10.035, 7.141, 21.3], [1.072, 5.238, 15.908], [8.273, 5.724, 21.782], [1.269, 8.512, 19.612], [3.021, 4.611, 21.498], [8.274, 0.473, 21.786], [4.776, 9.532, 23.311], [8.273, 9.533, 23.312], [1.276, 9.537, 23.316], [4.886, 4.905, 17.549], [8.965, 7.851, 15.083], [0.149, 8.219, 11.472], [6.52, 6.186, 17.582], [8.573, 5.396, 15.709], [5.058, 10.247, 15.818], [10.034, 3.522, 17.582], [10.449, 8.545, 17.481], [7.893, 9.886, 16.591], [8.037, 6.456, 14.397], [2.949, 2.113, 16.25], [7.82, 9.857, 18.278], [3.624, 0.827, 13.389], [0.786, 3.932, 13.69], [10.425, 1.375, 15.667], [8.488, 1.7, 13.976], [3.037, 5.895, 17.789], [8.347, 9.487, 14.987], [6.891, 1.462, 14.657], [4.533, 2.199, 15.549]]}, "run_times": ["melt and quench of 2 cells with the learned potential PET-MAD, 64 runs (163 atoms): 2,420 to 5,878 s each on 4 vCPUs (AMD EPYC, Intel Xeon).", "r²SCAN relaxation, 127 runs (163 atoms): 106 to 1,000 s each on 16 vCPUs (AMD EPYC, Intel Xeon).", "HSE06 single point, 4 runs (163 atoms): 404 to 1,352 s each on 16 vCPUs (AMD EPYC, Intel Xeon)."]}